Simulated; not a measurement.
{"fragment": "CHOH", "formula": "CH2O", "covered_by": "dmpd*, 2 in the cell, or 1.3 a nm²", "abbreviations": {"dmpd": "2,4-dimethylpentadienyl, C7H11"}, "face": "Ru(0001)", "about": "Part of a network of reactions for the thermal atomic layer deposition of Ru on itself. The slab was cut from the crystal at rev-vdW-DF2's lattice (a = 2.711, c = 4.276 Å), and is 6.4 Å thick, with its lowest 50% of atoms held. In rev-vdW-DF2's tests of this slab with Cl, CO and an adatom, a finer k-mesh than the energies' moved an energy of adsorption by up to 0.01 eV (0.5%), a wider cell (where the site was the same) by 0.01 eV (0.6%), and more held layers by 0.07 eV (3.3%), where the percentages are of those energies' mean size.", "method": "Plane-wave PAW DFT in our DFT code. rev-vdW-DF2 made the structures and vibrations, from starts that learned potentials proposed, and r²SCAN+rVV10, optB88-vdW and RPBE are single points on those structures. optB88-vdW is close kin to rev-vdW-DF2, so their agreement shows little. RPBE has no dispersion, so it binds large fragments too weakly, to the slab and to each other. A star marks what is adsorbed. Energies are electronic, with no zero-point energy unless they say so. PET-MAD ran with D3 dispersion. The slab is Ru100, with its lowest 50 atoms held, in a cell of 1.59 nm² by 25 Å, with a dipole correction. Its k-mesh is 2×2 shifted for structures and 3×3 shifted for energies, which are extrapolated from a Gaussian smearing of 0.2 eV. Each energy had a search for lower electronic states. rev-vdW-DF2's also tested for a magnet, and the other methods have spin only where it found one. In a bond or a structure the slab's atoms are marked (s) and the layer's (l), and z is from the slab's highest atom under the layer alone. Atoms count as bonded within 1.22 times the sum of their covalent radii plus 0.1 Å, and hollows of different stacking aren't told apart. Wavenumbers are with the slab held still, so by the reduced mass the stretch of a bond to one of its atoms is too low, by up to about half where that atom is much the lighter. The layer is held still too, so the stretch of a heavy atom's bond to one of its light atoms can be several times too low. The layer's copies are spectators, and whatever the equation names is added to them. Every structure has that same count, which stay whole on the slab but are arranged anew, and its energy is taken against the layer alone, as its own search arranged it, which needn't be the lowest way. What is added can squeeze the spectators into the rest of a small cell, which can cost more than on a wide face at this coverage. Only a metal atom that is added, bare or in a complex, may bond to spectators, and not if one of its ligands is their like. Any other bond to one counts as another species, and so as another step. Whether such a layer would form, or last at a process's temperature, isn't tested here.", "the_layer_alone_in_rev-vdW-DF2": {"copies_by_their_bonds": {"C to 1 Ru (×3); C to 3 Ru (×2); H to 1 Ru": 2}}, "known_errors": ["Against 9 binding energies of H, O and small molecules on Ru, Rh and Ir, derived from measurements, the mean absolute error was 0.33 eV (29% of the mean size) in rev-vdW-DF2, 0.49 (43%) in r²SCAN+rVV10, 0.33 (29%) in optB88-vdW and 0.29 (25%) in RPBE. In rev-vdW-DF2, all of them were too strong. RPBE's error is mostly that of NH₃ and two alkanes, which it binds too weakly or not at all. In rev-vdW-DF2, 7 differences between them of over 0.2 eV (0.61 on average) were 25% off, and 100% had the right sign. So rev-vdW-DF2 missed our pass mark (0.2 eV and 25%, with differences under 50% off and 85% right in sign). Trends between faces are barely tested. No measured case had a halogen, a precursor or a large ligand, or was on Mo or a compound.", "That check is of clean faces. Among spectators only two values were checked, water's binding among O on Ru and CO's barrier to burning among O on Rh (with 0.44 of a layer, against the measured 0.5), and the mean absolute error was 0.18 eV (20% of the mean size) in rev-vdW-DF2, 0.33 (37%) in r²SCAN+rVV10, 0.18 (21%) in optB88-vdW and 0.27 (30%) in RPBE. These are too few for a pass.", "A lower arrangement may exist. A fragment that is no step's reactant has seldom had such a start.", "Of 161 random states and tops on covered faces, a search twice as long from another seed found one lower by over 0.1 eV for 29 (18%), by 1.12 eV at most, and only a higher one for 25. It found one for 1 of the 2 that had none.", "In 14 random cases with no spin in the narrower cells, VASP's r²SCAN+rVV10 gave the saddles' heights over their two ends within 0.008 eV of this program's on average (1.0% of their mean size), and 0.04 eV at worst."], "search": "The learned potential PET-MAD relaxed 73 starts, and then 32 changes to the lowest. Some were set aside, as it broke up (4 starts). Another learned potential relaxed the lowest again. DFT relaxed 4 of the proposed structures.", "reaction": "CH4(g) + H2O(g) → CHOH* + 2 H2(g)", "its_energy_eV": {"covered": {"rev-vdW-DF2": 1.31, "r²SCAN+rVV10": 1.36, "optB88-vdW": 1.34, "RPBE": 2.19, "range": "0.88 eV, 57% of their mean size (0.05 eV without RPBE)", "signs": "agree"}, "clean": {"rev-vdW-DF2": 1.15, "r²SCAN+rVV10": 1.19, "optB88-vdW": 1.17, "RPBE": 1.98}}, "rise_from_the_clean_face_eV": {"rev-vdW-DF2": 0.16, "r²SCAN+rVV10": 0.17, "optB88-vdW": 0.17, "RPBE": 0.22, "range": "0.06 eV, 33% of their mean size (0.01 eV without RPBE)", "signs": "agree"}, "in_rev-vdW-DF2": {"bonded": "C to 2 Ru; O to 1 Ru", "bonded_on_the_clean_face": "C to 2 Ru; O to 1 Ru", "bonds_to_the_slab_Å": {"C1–Ru(s)": [2.06, 2.07], "O3–Ru(s)": [2.23]}, "own_bonds_Å": {"C1–H2": 1.1, "C1–O3": 1.48, "O3–H4": 0.98}, "bader_charge_e": -0.46, "bader_charges_e": {"C1": -0.01, "H2": 0.01, "O3": -1.01, "H4": 0.55}, "work_function_eV": {"the_layer_alone": 3.85, "with_it": 3.73}, "wavenumbers_cm-1": "175 187 317 385 511 560 629 757 1087 1196 2900 3481", "to_the_nearest_spectators_Å": ["H2–H(l) 2.37", "C1–H(l) 2.80"], "structure_Å": "C1 0.00 0.00 1.48; H2 -0.03 -0.67 2.36; O3 0.02 1.39 1.99; H4 -0.87 1.60 2.34; Ru(s) -1.36 -0.31 -0.05; Ru(s) 1.33 -0.29 -0.07; Ru(s) 0.01 2.10 -0.12; H(l) -0.54 -2.96 2.72; H(l) 2.30 -0.52 2.98"}, "notes": ["Some of the clean face's values are from a cell of another width."], "doubts": ["Some of these results are doubtful; see the notes after them."], "notes_on_the_results": {"doubts": ["In rev-vdW-DF2 3 of 4 starts of CHOH* didn't stay as they were. The lowest of those became COH* + H*, 1.03 eV below the given state, which may be short-lived.", "In rev-vdW-DF2 1 of 4 starts of CHOH* on the clean face didn't stay as they were. The lowest of those became COH* + H*, 0.90 eV below the given state, which may be short-lived."]}, "run_times": ["a search for a fragment's layers with the learned potential PET-MAD (244 atoms): 5,777 s on 16 vCPUs (AMD EPYC).", "anneals by molecular dynamics, and relaxations with a learned potential, and not DFT (136 atoms): 109 s on one shared H100.", "relaxations with a learned potential, and not DFT, 2 runs (136 to 140 atoms): 1 to 5 s each on one shared H100.", "rev-vdW-DF2 relaxation of a slab in our DFT code, 8 runs (136 to 140 atoms): 282 to 1,163 s each on 16 vCPUs (AMD EPYC, Intel Xeon).", "rev-vdW-DF2 single point on a slab in our DFT code, with a search for lower electronic states, 4 runs (136 to 140 atoms): 92 to 3,259 s each on 16 vCPUs (AMD EPYC, Intel Xeon).", "a search for a fragment's poses with the learned potential PET-MAD (104 atoms): 357 s on 16 vCPUs (Intel Xeon).", "a search for a fragment's poses among spectators with the learned potential PET-MAD (140 atoms): 517 s on 16 vCPUs (AMD EPYC).", "r²SCAN+rVV10 single point on a slab in our DFT code, with a search for lower electronic states, 2 runs (136 to 140 atoms): 489 to 547 s each on 16 vCPUs (AMD EPYC, Intel Xeon).", "optB88-vdW single point on a slab in our DFT code, with a search for lower electronic states, 2 runs (136 to 140 atoms): 145 to 252 s each on 16 vCPUs (AMD EPYC, Intel Xeon).", "RPBE single point on a slab in our DFT code, with a search for lower electronic states, 2 runs (136 to 140 atoms): 113 to 117 s each on 16 vCPUs (AMD EPYC).", "rev-vdW-DF2 force constants of an adsorbate by finite differences in our DFT code (140 atoms): 1,294 s on 16 vCPUs (Intel Xeon)."]}